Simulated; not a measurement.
{"formula": "Ni3Pt", "space_group": "Pmmm", "property": "magnetic moments under pressure", "method": {"name": "r²SCAN, from cells of slightly less and more volume with the shape and atoms relaxed, at 0 K", "program": "dft", "known_error": "In our tests of r²SCAN on three strongly magnetic metals, the net moment's fall with pressure was within 12% of the measured one in two of them, but three times too small in YFe₂, and in 29 crystals whose d ln m/d ln V was 1 or more, another meta-GGA found no magnetic order in half, and typically differed by a factor of two in the rest."}, "notes": ["The values leave out spin–orbit coupling.", "The remaining notes are on the crystal's structure and ground state.", "r²SCAN can give a metal moments that are too large, or that the real one lacks, and can choose the wrong order."], "structure": {"cell": {"a": 2.622, "b": 3.531, "c": 5.146}, "sites": [["Ni", "1a", 0, 0, 0], ["Ni", "2t", 0.5, 0.5, 0.2346], ["Pt", "1c", 0, 0, 0.5]], "relaxed_in": "r²SCAN", "starting_structure": "a calculated one from the Alexandria database"}, "values": {"log_moment_slope_with_log_volume": 0.83, "hydrostatic_bulk_modulus_GPa": 223}, "ground_state": {"method": "r²SCAN", "program": "dft", "energy_above_hull_meV_per_atom": 34, "magnetic_order": "ferromagnetic"}, "notes_on_the_results": {"notes": ["With 2% less and more volume (steps of 0.02 in ln V), and the shape and atoms relaxed, in the same magnetic order, the pressure changes by +4.68 and −4.24 GPa, which is a bulk modulus of 223 GPa. Each 1% of volume changes a by 0.31%, b by 0.41% and c by 0.28%.", "The integral of the spin density's size, which is 0.84 μB per atom, changes by −1.68% when squeezed and by +1.62% when stretched, so d ln m/d ln V is 0.83. The net moment changes by −0.040 and +0.038 μB per formula unit.", "The remaining notes are on the crystal's structure and ground state.", "The crystal lies 34 meV per atom above another structure of this formula, one from the Materials Project in space group Pm-3m."]}, "run_times": {"this_property": ["r²SCAN relaxation in a fixed cell, 8 runs (4 atoms, 4,212 k-points, spin-polarised): from 22 s to 45 s (both of those: 2 steps) on 16 vCPUs, summing to 4.2 min."]}}